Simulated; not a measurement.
{"formula": "LaNi4Rh", "space_group": "Cmmm", "property": "magnetic ordering temperature, exchange couplings and magnons", "method": {"name": "r²SCAN linear response, with a classical Monte Carlo", "program": "The DFT code and UppASD 6.0.2"}, "notes": ["The spins are turned slightly, with all the electrons free to relax, and the energy is mapped on E = −Σ J e·e over pairs of unit vectors, so a positive J favours parallel spins.", "The Curie–Weiss temperature is much rougher than an ordering temperature, and can have the wrong sign where couplings compete.", "A coupling's neighbours are the number of such pairs that an atom of its first site has, on average.", "An element's sites are numbered as they come in the structure.", "The remaining notes are on the crystal's structure and ground state.", "r²SCAN can give a metal moments that are too large, or that the real one lacks, and can choose the wrong order."], "caution": "Some of these results are doubtful; see the notes after them.", "structure": {"cell": {"a": 4.885, "b": 9.048, "c": 3.984}, "sites": [["La", "2a", 0, 0, 0], ["Ni", "4f", 0.25, 0.25, 0.5], ["Ni", "4i", 0, 0.3186, 0], ["Rh", "2c", 0.5, 0, 0.5]], "relaxed_in": "r²SCAN", "starting_structure": "a calculated one from the Materials Project"}, "values": {"curie_temperature_K": 316, "mean_field_temperature_K": 442, "curie_weiss_temperature_K": 439, "model_keeps_the_order": true, "magnon_bandwidth_meV": 712, "spin_wave_stiffness_meV_Å2": 401, "exchange_stiffness_pJ_per_m": 4.1, "mean_spins_with_what_they_induce_μB": {"Ni1": 0.54, "Ni2": 0.45, "Rh": 0.29}, "chief_couplings": [{"pair": "Ni1–Ni2", "distance_Å": 2.42, "neighbours": 4, "J_meV": 14.6}, {"pair": "Ni1–Ni2", "distance_Å": 4.22, "neighbours": 4, "J_meV": 1.5}, {"pair": "Ni1–Ni2", "distance_Å": 4.55, "neighbours": 4, "J_meV": 2.8}, {"pair": "Ni1–Ni1", "distance_Å": 2.44, "neighbours": 2, "J_meV": 19.0}, {"pair": "Ni1–Ni1", "distance_Å": 3.98, "neighbours": 2, "J_meV": 3.0}, {"pair": "Ni1–Rh", "distance_Å": 2.57, "neighbours": 2, "J_meV": 12.0}, {"pair": "Ni2–Rh", "distance_Å": 2.58, "neighbours": 2, "J_meV": 8.3}, {"pair": "Ni2–Ni2", "distance_Å": 2.74, "neighbours": 2, "J_meV": 1.9}, {"pair": "Ni2–Ni2", "distance_Å": 3.28, "neighbours": 1, "J_meV": -1.4}]}, "ground_state": {"method": "r²SCAN", "program": "dft", "energy_above_hull_meV_per_atom": 6, "magnetic_order": "ferromagnetic"}, "notes_on_the_results": {"notes": ["In this calculation it is a metal. The moment on La (0.17 μB) counts as induced, and not as a spin. Induced moments are by Hirshfeld's partitioning.", "All of one atom's couplings add up to: Ni1 +135, Ni2 +101, Rh +82.4 meV. The model fades them out between 12 and 24 Å, and each sum is of the faded ones, though the chief couplings are given whole.", "In the model this order is stable against every small turn, so no spiral, canting or other order lies lower.", "Moments this small change their size as they turn, which the model leaves out, so the temperatures may be wrong by a factor of two or more.", "The magnons are from linear spin-wave theory without anisotropy. Their stiffness is the geometric mean of three principal values that run from 280 to 540 meV Å². The higher magnons would be broadened by the electrons' spin flips. The model holds these small moments at a fixed size, so its magnons may be far off.", "The response is on a k-mesh of 1,300 points, with a smearing of 0.1 eV.", "A metal's distant couplings converge slowly. In our test on 142 metals of up to 16 atoms, by the force theorem, a k-mesh 1.5 times as fine, with the couplings faded out by 36 Å, changed the mean-field temperature by a median 1%. It changed those stiffnesses and magnon speeds that we would give as values by a median 3%, and one in ten by over 14%, and it reversed the order's stability against small turns in 9 of the metals."]}, "run_times": {"this_property": ["r²SCAN single point (6 atoms, 160 k-points, spin-polarised, light settings): 10 s on 4 vCPUs (AMD EPYC).", "r²SCAN single point with exchange couplings (6 atoms, 1,300 k-points, spin-polarised): 17 min on 8 vCPUs (Intel Xeon).", "UppASD, classical Heisenberg Monte Carlo temperature scan with the model's ground state and spin waves (5 spins and 8,224 couplings per cell, supercells of some thousands of spins): 12 min on 4 vCPUs (AMD EPYC).", "Together these used 3.1 vCPU-hours."]}}